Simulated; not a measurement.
{"formula": "CrMn2B4", "space_group": "Immm", "property": "optical response and colour of a metal", "method": {"name": "r²SCAN", "program": "dft", "known_error": "In our tests on 21 metals, its reflectance near 633 nm missed the measured one by 4 percentage points in the median, but by 19 to 28 in copper, TiN and AuAl₂, and in an earlier test by 38 in VN."}, "notes": ["The spectrum is that of independent particles, without local fields or spin–orbit coupling. The free electrons' damping isn't calculated, but taken as 0.1 eV. The transitions between bands are smeared by 0.1 eV, and their lifetimes, which would smooth peaks and dips, are left out.", "A reflectance is a flat surface's at normal incidence, and the colour is that of its mirror reflection in daylight. They and ε are means over polarisations. The film is free-standing and has that mean ε, and the sunlight is AM1.5G. The sphere is far smaller than the wavelength, and a value for a range is a mean over photon energy.", "These are the figures of the magnetic order that is given, and can change much with that order. The plasma energy and colour can be far off if the moments are false.", "The lowest plasmon is taken as the first energy at which ε₁ rises through zero with an ε₂ under 2, or under 5 if that zero is sharp.", "The remaining notes are on the crystal's structure and ground state.", "r²SCAN puts the magnetic metals Cr, Fe and Co too low in energy beside many of their compounds, so one that has been made can seem unstable, most of all where that element is among its competing phases.", "r²SCAN can give a metal moments that are too large, or that the real one lacks, and can choose the wrong order."], "structure": {"cell": {"a": 2.939, "b": 3.044, "c": 12.681}, "sites": [["Cr", "2a", 0, 0, 0], ["Mn", "4j", 0.5, 0, 0.186], ["B", "4i", 0, 0, 0.4331], ["B", "4j", 0.5, 0, 0.3593]], "relaxed_in": "r²SCAN", "starting_structure": "a calculated one, made by putting other elements into a structure from the Materials Project or the Crystallography Open Database and relaxing it with the learned potential PET-OMat"}, "values": {"unscreened_plasma_energy_of_free_electrons_eV": 3.97, "least_unscreened_plasma_energy_over_polarisations_eV": 3.48, "polarisation_of_plasmon_and_onset": "along b", "lowest_plasmon_eV": null, "interband_onset_eV": null, "reflectance_percent": {"450 nm": 49, "550 nm": 53, "633 nm": 53, "650 nm": 53}, "permittivity_at_633_nm": {"ε1": 3.9, "ε2": 23}, "interband_ε2": {"0.5 eV": 38, "0.75 eV": 31, "1 eV": 30, "1.25 eV": 29, "1.5 eV": 25, "2 eV": 22, "3 eV": 14, "5 eV": 9.0}, "colour_CIELAB": {"L*": 77, "a*": 0, "b*": 4, "C*": 4}, "sunlight_absorbed_by_an_opaque_piece_percent": 45, "daylight_through_a_10_nm_film_percent": 22, "width_of_hyperbolic_range_eV": 0.0, "absorption_of_a_small_sphere_in_water_um2_per_um3": {"400 to 700 nm": 14, "700 to 1350 nm": 4.9}, "mean_interband_ε2_from_800_to_2500_nm": 30}, "ground_state": {"method": "r²SCAN", "program": "dft", "energy_above_hull_meV_per_atom": 2, "magnetic_order": "ferrimagnetic"}, "notes_on_the_results": {"notes": ["The free electrons' plasma energy is 3.97 eV (4.1 along a, 4.3 along b and 3.5 along c). The plasmon is given for light polarised along b, where the crystal conducts best. That polarisation's ε₁ first rises through zero at 1.00 eV, but with an ε₂ of 35 that is too damped to count as a plasmon. That polarisation has no plasmon up to 24 eV.", "For light polarised along b, the ε₂ of the transitions between bands is already over 1 at 0.3 eV, the lowest energy that is looked at, so no onset is given.", "At 633 nm, depending on the polarisation, it reflects 49% along a, 56% along b and 55% along c, a contrast of 7 points.", "The absorption of a small sphere of it in water has no strong, clear peak between 0.5 and 5 eV, but rises to 51 μm² per μm³ by 5 eV. The sphere's plasmon needs ε₁ near −3.5 and a small ε₂.", "From 5.78 eV to 7.09 eV, ε₁ is negative for one polarisation and positive for another, and that is the widest of several such stretches. But to count as hyperbolic it has to be larger in size than ε₂ in both, and no such range is 0.05 eV wide. Within that stretch it comes nearest at 6.24 eV, where ε is 1.8 + 7.8i along a, 1.7 + 8.0i along b and −1.8 + 7.7i along c."]}, "run_times": {"this_property": ["r²SCAN single point with independent-particle optics (7 atoms, 1,600 k-points, 68 bands, k·p interpolation between the k-points, spin-polarised): 50 s on 16 vCPUs (AMD EPYC)."]}}